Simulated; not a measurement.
{"formula": "VRh3In2", "space_group": "P4/mmm", "property": "relaxed structure and formation energy", "method": {"name": "r²SCAN", "program": "dft", "known_error": "On magnetic metals in our tests, it missed measured formation enthalpies by 0.08 eV per atom and volumes by 2% on average. Its competing phases and elements may have used any of our builds. Put on one zero, their energies agreed within 0.13 meV per atom in nine of ten, but about one magnetic run in fifty ended in another state."}, "notes": ["The hull is built from a list of measured and predicted phases of these elements, in the same method. Most of those were relaxed by a learned potential and then loosely by DFT, which in a few left the potential's cell as it was.", "In our tests the cohesive energies of 22 transition metals missed by 0.4 eV per atom on average, and a compound carries its elements' errors in proportion.", "The states at the Fermi level are averaged over about 0.1 eV.", "A label such as Rh1 counts that element's sites, in the structure's order.", "The formation energy is relative to bcc V, fcc Rh and tetragonal In.", "Our list of phases has no other structure of this formula, so none was compared.", "r²SCAN can give a metal moments that are too large, or that the real one lacks, and can choose the wrong order."], "caution": "Some of these results are doubtful; see the notes after them.", "values": {"formation_energy_eV_per_atom": -0.457, "energy_above_hull_meV_per_atom": 35, "cohesive_energy_eV_per_atom": 4.76, "band_gap_eV": 0.0, "states_at_fermi_level_per_eV_per_atom": 0.5, "unenhanced_sommerfeld_coefficient_mJ_per_K2_per_mol_of_atoms": 1.18, "density_g_per_cm3": 10.48, "volume_Å3_per_atom": 15.56, "magnetic_order": "antiferromagnetic", "kind_of_order_is_decided_in_this_method": false, "net_moment_μB_per_formula_unit": 0.0, "dimensions_of_bonding": 3, "is_polar": false, "nearest_neighbours_Å": {"V–Rh": 2.61, "Rh–In": 2.78}, "neighbours": {"V": "8 Rh at 2.61 Å and 4 V at 3.00 Å", "Rh1": "8 In at 2.78 Å and 4 Rh at 3.00 Å [cuboctahedron]", "Rh2": "4 V at 2.61 Å, 4 In at 2.83 Å and 5 Rh (4 at 3.00 and 1 at 3.05 Å)", "In": "8 Rh (4 at 2.78 and 4 at 2.83 Å) and 4 In at 3.00 Å"}, "shortest_distances_of_other_pairs_Å": {"V–In": 3.41}, "lowest_mixture_of_other_formulas": [{"formula": "RhIn", "space_group": "Pm-3m", "share_of_atoms": 0.667, "formation_energy_eV_per_atom": -0.515, "structure_is_from": "the Materials Project"}, {"formula": "VRh", "space_group": "Cmmm", "share_of_atoms": 0.333, "formation_energy_eV_per_atom": -0.442, "structure_is_from": "the Materials Project"}], "energy_above_that_mixture_meV_per_atom": 35}, "structure": {"cell": {"a": 2.995, "c": 10.408}, "sites": [["V", "1a", 0, 0, 0], ["Rh", "1d", 0.5, 0.5, 0.5], ["Rh", "2h", 0.5, 0.5, 0.1466], ["In", "2g", 0, 0, 0.3273]], "relaxed_in": "r²SCAN", "before_relaxation": {"source": "a guess, made by putting other elements into a known structure and scaling its cell", "space_group": "P4/mmm", "cell": {"a": 3.022, "c": 10.39}, "sites": [["V", "1a", 0, 0, 0], ["Rh", "1d", 0.5, 0.5, 0.5], ["Rh", "2h", 0.5, 0.5, 0.1905], ["In", "2g", 0, 0, 0.3436]]}}, "notes_on_the_results": {"notes": ["DFT reaches this structure both by itself and after a learned potential has taken the relaxation's first steps. No distortion of lower symmetry was looked for, except any that an order of spins or orbitals brings, so the crystal may be unstable against one.", "The crystal's relaxation moved far from the starting structure.", "The magnetic order is undecided, since the lowest states are too close to rank with confidence.", "In its magnetic order, a distortion strains the crystal by up to 0.2% and shifts atoms by up to 0.10 Å, which is averaged out in the structure that is given."]}, "run_times": {"relaxation_and_ground_state": ["The learned potential PET-OMat, first guess at the structure, which DFT may not use (6 atoms): 9 s on 4 vCPUs (AMD EPYC).", "r²SCAN single point, 11 runs: from 7 s (6 atoms, 486 k-points, light settings) to 41 s (12 atoms, 243 k-points, spin-polarised, light settings) on 4 vCPUs (AMD EPYC), summing to 3.6 min.", "r²SCAN single point, 7 runs (spin-polarised): from 16 s (12 atoms, 576 k-points) to 54 s (24 atoms, 288 k-points) on 16 vCPUs (AMD EPYC), summing to 3.3 min.", "r²SCAN relaxation, 4 runs (spin-polarised): from 12 s (6 atoms, 392 k-points, 6 steps) to 88 s (24 atoms, 126 k-points, 9 steps) on 16 vCPUs (AMD EPYC), summing to 2.6 min.", "r²SCAN relaxation (6 atoms, 243 k-points, spin-polarised, 7 steps): 22 s on 4 vCPUs (AMD EPYC).", "r²SCAN single point (12 atoms, 256 k-points, spin-polarised, light settings): 18 s on 16 vCPUs (AMD EPYC).", "r²SCAN single point, 3 runs (24 atoms, 288 k-points, spin-polarised): 4.3 to 5.4 min each on 4 vCPUs (Intel Xeon), summing to 14 min.", "r²SCAN single point, 2 runs (24 atoms, 600 k-points, spin-polarised): 70 s to 2.3 min each on 16 vCPUs (Intel Xeon).", "r²SCAN relaxation (24 atoms, 108 k-points, spin-polarised, 5 steps): 3.0 min on 4 vCPUs (Intel Xeon).", "r²SCAN relaxation (24 atoms, 288 k-points, spin-polarised, 5 steps): 97 s on 16 vCPUs (Intel Xeon).", "r²SCAN single point with band energies (24 atoms, 288 k-points, bands at 138 k-points, spin-polarised): 1.8 min on 16 vCPUs (AMD EPYC).", "Together these used 4.9 vCPU-hours."]}}